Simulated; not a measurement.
{"formula": "C17H13AgClN3O4S", "space_group": "P-1", "property": "electric field gradients and quadrupole couplings", "method": {"name": "r²SCAN+rVV10", "program": "dft", "known_error": "In our tests on 74 crystals, 83 quadrupole couplings of various elements lay typically 10% from the measured ones, and within 25% four times in five, though small ones can be far off."}, "notes": ["The gradients are for atoms at rest. Vzz is the tensor's principal value of largest size. A coupling is the size of eQVzz/h, for the isotope's tabulated quadrupole moment Q (Stone, IAEA, INDC(NDS)-0833, 2021). A site's number counts its element's sites in the structure's order.", "Our tests had no ²H, and no ¹⁴N in a molecule. Where water or a CH₃, NH₃ or NH₄ group turns, a measured coupling is an average, and can be far smaller.", "The remaining notes are on the crystal's structure and ground state.", "r²SCAN+rVV10 puts Cu's and Ag's filled d levels too high, so such a compound's gap is typically 0.6 to 1.1 eV too narrow, and can close."], "caution": "Some of these results are doubtful; see the notes after them.", "values": {"sites": {"Ag": {"Vzz_1e21_V_per_m2": -20.5, "asymmetry": 0.75}, "C1": {"Vzz_1e21_V_per_m2": 3.05, "asymmetry": 0.81}, "C2": {"Vzz_1e21_V_per_m2": 3.2, "asymmetry": 0.88}, "C3": {"Vzz_1e21_V_per_m2": -3.26, "asymmetry": 0.51}, "C4": {"Vzz_1e21_V_per_m2": 2.84, "asymmetry": 0.07}, "C5": {"Vzz_1e21_V_per_m2": 2.86, "asymmetry": 0.41}, "C6": {"Vzz_1e21_V_per_m2": 3.47, "asymmetry": 0.12}, "C7": {"Vzz_1e21_V_per_m2": 3.18, "asymmetry": 0.15}, "C8": {"Vzz_1e21_V_per_m2": 3.14, "asymmetry": 0.91}, "C9": {"Vzz_1e21_V_per_m2": 3.38, "asymmetry": 0.32}, "C10": {"Vzz_1e21_V_per_m2": -1.66, "asymmetry": 0.06}, "C11": {"Vzz_1e21_V_per_m2": 3.62, "asymmetry": 0.05}, "C12": {"Vzz_1e21_V_per_m2": 2.9, "asymmetry": 0.12}, "C13": {"Vzz_1e21_V_per_m2": 3.14, "asymmetry": 0.17}, "C14": {"Vzz_1e21_V_per_m2": 3.31, "asymmetry": 0.33}, "C15": {"Vzz_1e21_V_per_m2": 2.61, "asymmetry": 0.24}, "C16": {"Vzz_1e21_V_per_m2": 3.16, "asymmetry": 0.84}, "C17": {"Vzz_1e21_V_per_m2": 3.49, "asymmetry": 0.31}, "O1": {"Vzz_1e21_V_per_m2": -13.8, "asymmetry": 0.36, "isotope": "17O", "quadrupole_coupling_size_MHz": 8.55, "highest_NQR_line_MHz": 2.5}, "O2": {"Vzz_1e21_V_per_m2": 12.4, "asymmetry": 0.07, "isotope": "17O", "quadrupole_coupling_size_MHz": 7.67, "highest_NQR_line_MHz": 2.3}, "O3": {"Vzz_1e21_V_per_m2": -13.5, "asymmetry": 0.48, "isotope": "17O", "quadrupole_coupling_size_MHz": 8.34, "highest_NQR_line_MHz": 2.41}, "O4": {"Vzz_1e21_V_per_m2": 11.6, "asymmetry": 0.24, "isotope": "17O", "quadrupole_coupling_size_MHz": 7.16, "highest_NQR_line_MHz": 2.12}, "N1": {"Vzz_1e21_V_per_m2": -6.4, "asymmetry": 0.23, "isotope": "14N", "quadrupole_coupling_size_MHz": 3.16, "highest_NQR_line_MHz": 2.56}, "N2": {"Vzz_1e21_V_per_m2": -8.51, "asymmetry": 0.52, "isotope": "14N", "quadrupole_coupling_size_MHz": 4.2, "highest_NQR_line_MHz": 3.7}, "N3": {"Vzz_1e21_V_per_m2": -6.23, "asymmetry": 0.24, "isotope": "14N", "quadrupole_coupling_size_MHz": 3.08, "highest_NQR_line_MHz": 2.49}, "H1": {"Vzz_1e21_V_per_m2": 2.82, "asymmetry": 0.06, "isotope": "2H", "quadrupole_coupling_size_MHz": 0.195, "highest_NQR_line_MHz": 0.149}, "H2": {"Vzz_1e21_V_per_m2": 3.28, "asymmetry": 0.18, "isotope": "2H", "quadrupole_coupling_size_MHz": 0.227, "highest_NQR_line_MHz": 0.18}, "H3": {"Vzz_1e21_V_per_m2": 2.7, "asymmetry": 0.08, "isotope": "2H", "quadrupole_coupling_size_MHz": 0.187, "highest_NQR_line_MHz": 0.144}, "H4": {"Vzz_1e21_V_per_m2": 2.78, "asymmetry": 0.08, "isotope": "2H", "quadrupole_coupling_size_MHz": 0.192, "highest_NQR_line_MHz": 0.148}, "H5": {"Vzz_1e21_V_per_m2": 2.69, "asymmetry": 0.06, "isotope": "2H", "quadrupole_coupling_size_MHz": 0.186, "highest_NQR_line_MHz": 0.142}, "H6": {"Vzz_1e21_V_per_m2": 2.71, "asymmetry": 0.2, "isotope": "2H", "quadrupole_coupling_size_MHz": 0.188, "highest_NQR_line_MHz": 0.15}, "H7": {"Vzz_1e21_V_per_m2": 2.83, "asymmetry": 0.07, "isotope": "2H", "quadrupole_coupling_size_MHz": 0.195, "highest_NQR_line_MHz": 0.15}, "H8": {"Vzz_1e21_V_per_m2": 2.87, "asymmetry": 0.07, "isotope": "2H", "quadrupole_coupling_size_MHz": 0.199, "highest_NQR_line_MHz": 0.152}, "H9": {"Vzz_1e21_V_per_m2": 2.78, "asymmetry": 0.07, "isotope": "2H", "quadrupole_coupling_size_MHz": 0.192, "highest_NQR_line_MHz": 0.147}, "H10": {"Vzz_1e21_V_per_m2": 2.89, "asymmetry": 0.02, "isotope": "2H", "quadrupole_coupling_size_MHz": 0.2, "highest_NQR_line_MHz": 0.151}, "H11": {"Vzz_1e21_V_per_m2": 2.76, "asymmetry": 0.08, "isotope": "2H", "quadrupole_coupling_size_MHz": 0.191, "highest_NQR_line_MHz": 0.147}, "H12": {"Vzz_1e21_V_per_m2": 2.86, "asymmetry": 0.03, "isotope": "2H", "quadrupole_coupling_size_MHz": 0.198, "highest_NQR_line_MHz": 0.15}, "H13": {"Vzz_1e21_V_per_m2": 2.79, "asymmetry": 0.06, "isotope": "2H", "quadrupole_coupling_size_MHz": 0.193, "highest_NQR_line_MHz": 0.148}, "S": {"Vzz_1e21_V_per_m2": 2.21, "asymmetry": 0.7, "isotope": "33S", "quadrupole_coupling_size_MHz": 3.72, "highest_NQR_line_MHz": 2.0}, "Cl": {"Vzz_1e21_V_per_m2": 35.6, "asymmetry": 0.17, "Vzz_axis": "towards a neighbouring C", "isotope": "35Cl", "quadrupole_coupling_size_MHz": 70.2, "highest_NQR_line_MHz": 35.3}}}, "structure": {"cell": {"a": 7.366, "b": 10.607, "c": 11.256, "alpha": 77.07, "beta": 71.21, "gamma": 77.96}, "sites": [["Ag", "2i", 0.0922, 0.0518, 0.0767], ["C", "2i", 0.0909, 0.0588, 0.6372], ["C", "2i", 0.154, 0.8348, 0.6898], ["C", "2i", 0.1813, 0.4266, 0.1796], ["C", "2i", 0.2043, 0.0557, 0.5129], ["C", "2i", 0.2074, 0.3846, 0.0658], ["C", "2i", 0.2474, 0.7287, 0.0334], ["C", "2i", 0.2672, 0.8228, 0.5671], ["C", "2i", 0.2932, 0.171, 0.8], ["C", "2i", 0.2971, 0.9357, 0.4756], ["C", "2i", 0.3412, 0.4256, 0.2213], ["C", "2i", 0.3926, 0.3388, 0.9958], ["C", "2i", 0.4094, 0.0304, 0.2449], ["C", "2i", 0.4247, 0.1757, 0.68], ["C", "2i", 0.4261, 0.9292, 0.346], ["C", "2i", 0.4466, 0.6669, 0.9626], ["C", "2i", 0.4582, 0.9751, 0.8735], ["C", "2i", 0.4741, 0.6206, 0.8509], ["O", "2i", 0.1106, 0.7322, 0.9886], ["O", "2i", 0.221, 0.3874, 0.4707], ["O", "2i", 0.2354, 0.7776, 0.129], ["O", "2i", 0.4816, 0.5109, 0.643], ["N", "2i", 0.0679, 0.9506, 0.7254], ["N", "2i", 0.1941, 0.6199, 0.3701], ["N", "2i", 0.3084, 0.0715, 0.8954], ["H", "2i", 0.0175, 0.1498, 0.67], ["H", "2i", 0.05, 0.6136, 0.4097], ["H", "2i", 0.0826, 0.386, 0.0341], ["H", "2i", 0.1302, 0.7504, 0.7641], ["H", "2i", 0.1686, 0.2462, 0.8225], ["H", "2i", 0.2246, 0.682, 0.2831], ["H", "2i", 0.2232, 0.1478, 0.4484], ["H", "2i", 0.2947, 0.1132, 0.2564], ["H", "2i", 0.3289, 0.726, 0.5445], ["H", "2i", 0.3503, 0.6188, 0.8201], ["H", "2i", 0.403, 0.2579, 0.6066], ["H", "2i", 0.4144, 0.3061, 0.907], ["H", "2i", 0.4695, 0.9001, 0.9544], ["S", "2i", 0.3237, 0.4773, 0.3654], ["Cl", "2i", 0.0529, 0.5203, 0.7349]], "relaxed_in": "r²SCAN+rVV10", "starting_structure": "a measured one from the Crystallography Open Database"}, "ground_state": {"method": "r²SCAN+rVV10", "program": "dft", "energy_above_hull_meV_per_atom": 283, "magnetic_order": "none"}, "notes_on_the_results": {"notes": ["By Löwdin's projections, Cl's p orbital along the axis of Vzz holds 1.25 electrons, and the two across it 1.92 each on average. These counts move charge from anions to cations, so they compare only between sites with like neighbours, and to about 0.03 electron. In our tests such counts followed large changes of a gradient, but not always those of about 10%.", "Where the asymmetry is near 1, Vzz's sign and axis say little."]}, "run_times": {"this_property": ["r²SCAN+rVV10 single point with electric field gradients (80 atoms, 60 k-points): 43 s on 16 vCPUs (AMD EPYC).", "r²SCAN+rVV10 single point (80 atoms, 60 k-points): 87 s on 16 vCPUs (AMD EPYC).", "Together these used 35 vCPU-minutes."]}}